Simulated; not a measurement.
{"formula": "Ag3AuS2", "space_group": "R32", "property": "large polarons", "method": {"name": "r²SCAN, by Fröhlich's model and Feynman's solution of it, from the band masses, the Born charges and the vibrations at Γ", "program": "dft", "known_error": "In our tests on six simple semiconductors and halides, the electrons' coupling lay within 20% of the value that follows from measurements in five (listed by Devreese, arXiv:cond-mat/0004497) and was half of it in CuCl (whose measured phonon we took from memory), and holes, edges of d or f bands and compounds of Pb, Bi or Po weren't tested."}, "notes": ["Spin–orbit coupling is left out. Where the edge is made of the p, d or f levels of Au, it can change a mass severalfold, and the other values change with the mass.", "Masses are in electron masses, at the polar phonons' energy from each band edge, and α is the Fröhlich coupling. The model leaves out short-range forces, which can trap a carrier whatever its α.", "Here k is in the reciprocal vectors of the cell that is given.", "The remaining notes are on the crystal's structure and ground state.", "r²SCAN puts Cu's and Ag's filled d levels too high, so such a compound's gap is typically 0.6 to 1.1 eV too narrow, and can close."], "caution": "Some of these results are doubtful; see the notes after them.", "structure": {"cell": {"a": 7.599, "c": 8.558}, "sites": [["Ag", "9d", 0.6073, 0, 0], ["Au", "3a", 0, 0, 0], ["S", "6c", 0, 0, 0.2684]], "relaxed_in": "r²SCAN", "starting_structure": "a calculated one from the Alexandria database"}, "values": {"electron_frohlich_coupling": null, "electron_polaron_binding_meV": null, "electron_polaron_mass_m_e": null, "hole_frohlich_coupling": null, "hole_polaron_binding_meV": null, "hole_polaron_mass_m_e": null, "mean_longitudinal_polar_phonon_meV": null}, "ground_state": {"method": "r²SCAN", "program": "dft", "energy_above_hull_meV_per_atom": 15, "magnetic_order": "none"}, "notes_on_the_results": {"notes": ["A polar vibration is so soft that the coupling depends on small errors in the forces. The lowest polar one lies at 33 cm⁻¹, and its kinetic energy is 88% Ag.", "ε∞ is 7.42 and ε₀ is 13.1, and 1/ε∞ − 1/ε₀, as a mean over directions, is 0.0586. The longitudinal polar modes that screen most lie between 5 and 40 meV. One mean stands for them only roughly. Of all this, only ε∞ counts as a value.", "Electrons, at a point near k = (0.11, 0, 0): the conductivity mass is 0.49, and α uses ⟨√m⟩² = 0.57. Summed over the polar modes, α is 1.97, and with a mean phonon of 8 meV the length √(ħ/2mω) is 28.6 Å. The polaron is bound by 16.6 meV, and its mass is 0.77. With the band's anisotropy, the coupling is taken to add to the polaron's mass as α = 2.36 would in a round band. By direction and band, the masses run from about 0.30 to 2.2 or more, so one mass stands for them only roughly. None of these numbers for the electrons counts as a value, since they rest on that soft vibration.", "Holes, at a point near k = (0, 0, 0.63): the conductivity mass is 0.89, and α uses ⟨√m⟩² = 0.94. Summed over the polar modes, α is 2.52, and with a mean phonon of 8 meV the length √(ħ/2mω) is 22.2 Å. The polaron is bound by 21.4 meV, and its mass is 1.5. None of these numbers for the holes counts as a value, since they rest on that soft vibration.", "With so narrow a calculated gap, ε∞ and a light band's mass can be far off, and the polarons' values with them.", "The remaining notes are on the crystal's structure and ground state.", "The crystal lies 15 meV per atom above another structure of this formula, one from the Materials Project in space group I4_132."]}, "run_times": {"this_property": ["r²SCAN DFPT Γ-point phonons, permittivity and Born charges with their ground state (6 atoms, 5×5×5 k-mesh, 6×6×6 k-mesh for the field's response in a reduced basis): 1.7 min on 16 vCPUs (AMD EPYC).", "r²SCAN DFPT Γ-point phonons with their ground state (6 atoms, 500 k-points): 5.5 min on 16 vCPUs (AMD EPYC).", "r²SCAN single point with band energies, 3 runs (6 atoms, 80 k-points): from 5 s (bands at 1 k-point) to 24 s (bands at 197 k-points) on 4 vCPUs, summing to 43 s.", "Together these used 2.0 vCPU-hours."]}}